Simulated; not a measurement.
{"formula": "S2Br2", "space_group": "Aea2", "property": "effective masses", "method": {"name": "r²SCAN+rVV10 without spin–orbit coupling or phonons, as the bare bands' conductivity masses, averaged over each edge's carriers at 300 K", "program": "The DFT code and BoltzTraP2 26.3.1", "known_error": "We have no test on crystals of molecules or on bands as narrow as its electrons', whose masses depend strongly on the functional, and whose real carriers often hop as small polarons."}, "notes": ["A carrier's mass is the harmonic mean over directions.", "The distance to the next band is the least at one k-point, among the states within 0.1 eV of the edge.", "Coordinates of k are in the reciprocal axes of the conventional cell.", "The remaining notes are on the crystal's structure and ground state.", "In a crystal of molecules, the gap in r²SCAN+rVV10 was typically 35 to 45% narrower than by G₀W₀ in our tests."], "caution": "Some of these results are doubtful; see the notes after them.", "values": {"electron_mass_mₑ": 3.5, "electron_masses_by_direction_mₑ": {"along b": 2.3, "along c": 2.5, "along a": 41}, "electron_density_of_states_mass_mₑ": 5.0, "effective_density_of_conduction_states_at_300_K_per_cm3": 2.8e+20, "conduction_bottom_at": "Γ", "distance_to_the_next_conduction_band_eV": 0.0, "hole_mass_mₑ": 1.4, "hole_masses_by_direction_mₑ": {"along a": 0.81, "along c": 1.1, "along b": 17}, "hole_density_of_states_mass_mₑ": 6.5, "effective_density_of_valence_states_at_300_K_per_cm3": 4.2e+20, "valence_top_at": "near k = (0.5, 0.43, 0.43)", "distance_to_the_next_valence_band_eV": 0.0}, "structure": {"cell": {"a": 13.813, "b": 6.524, "c": 5.07}, "sites": [["S", "8b", 0.0458, 0.1117, 0], ["Br", "8b", 0.1644, 0.0627, 0.3083]], "relaxed_in": "r²SCAN+rVV10", "starting_structure": "a measured one from the Crystallography Open Database"}, "ground_state": {"method": "r²SCAN+rVV10", "program": "dft", "energy_above_hull_meV_per_atom": 0, "magnetic_order": "none"}, "notes_on_the_results": {"notes": ["With spin–orbit coupling the conduction bottom is at a point near k = (0.25, 0, 0), so the electrons' masses may differ from these."]}, "run_times": {"this_property": ["r²SCAN+rVV10 single point with band energies, 2 runs (8 atoms, 48 k-points): 10 s (bands at 2 k-points) and 18 s (bands at 62 k-points) on 4 vCPUs (AMD EPYC).", "r²SCAN+rVV10 single point with band energies, 5 runs (8 atoms, 48 k-points): from 9 s (bands at 165 k-points) to 18 s (bands at 279 k-points) on 16 vCPUs (AMD EPYC), summing to 67 s.", "BoltzTraP2, band interpolation and Boltzmann transport (8 atoms, 8 bands, 722 irreducible k-points): 40 s on 4 vCPUs (AMD EPYC).", "Together these used 22 vCPU-minutes."]}}